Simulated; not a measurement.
{"formula": "CaRuGa4", "space_group": "Pmma", "property": "Bader charges", "method": {"name": "r²SCAN, with Bader's analysis of the density", "program": "our DFT code", "known_error": "In our tests on over 100 crystals, our DFT code's and VASP's mean charges of an element differed by 0.01 e in the median, and by about 0.3 e at most, in perchlorates, where our DFT code's match a calculation with all the electrons."}, "notes": ["Sites are numbered by element in the order of the structure's list, and are given only where an element's atoms differ by 0.05 e or more.", "A Bader charge is not an oxidation state: in a salt it's usually smaller, and in an alloy it also counts how the atoms share the space.", "Our own script averages the atoms' charges, and gives any maximum of the density on a bond between two like atoms of a non-metal or metalloid to those atoms.", "Electrons between the atoms, as in an electride, count as an atom's unless the density has a maximum there."], "values": {"mean_charges_e": {"Ca": 1.36, "Ru": -1.04, "Ga": -0.08}, "charges_of_unlike_sites_e": {"Ga1": 0.17, "Ga2": -0.15, "Ga3": -0.17}, "mean_basin_volumes_Å3": {"Ca": 13.9, "Ru": 20.2, "Ga": 18.9}}, "structure": {"cell": {"a": 7.74, "b": 4.051, "c": 7.002}, "sites": [["Ca", "2e", 0.25, 0, 0.3747], ["Ru", "2e", 0.25, 0, 0.805], ["Ga", "2a", 0, 0, 0], ["Ga", "2f", 0.25, 0.5, 0.0509], ["Ga", "4j", 0.0685, 0.5, 0.6849]], "relaxed_in": "r²SCAN", "starting_structure": "a calculated one from the Alexandria database"}, "ground_state": {"method": "r²SCAN", "program": "our DFT code", "energy_above_hull_meV_per_atom": 82, "magnetic_order": "none"}, "run_times": {"this_property": ["Our DFT code, r²SCAN single point with Bader charges (12 atoms, 384 k-points): 1.7 min on 4 vCPUs (Intel Xeon)."]}}